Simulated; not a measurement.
{"property": "the formation energy and dipole of a step, from a vicinal face", "crystal": "TiN, in the rock salt structure", "terrace": "Ti-ended (111)", "step": "the open step along [11-2]", "vicinal_face": "(243)", "PBEsol_sizes_ang": {"terraces' width": 8.93, "step's period": 5.16, "step's height": 2.43}, "series": ["The open step along [11-2] on Ti-ended TiN(111), by the terraces' width", "The open step along [11-2] between metal-ended (111) terraces, on the (243) faces of rock salt crystals, by the crystal"], "method": "Plane-wave PAW DFT in VASP 6.6.1, in r²SCAN+rVV10, PBEsol, RPBE and LDA, with the datasets N and Ti_pv (made for PBE), a cutoff of 500 eV and 0.3 eV of first-order Methfessel–Paxton smearing, from which the energies are extrapolated to none. In rVV10, b is 11.95. PBEsol relaxed the atoms, keeping their symmetry, until no force passed 0.009 eV/Å, with rough real-space projectors and 15 k-points in the whole zone. Each method's energy is a single point on that structure, stretched to the method's own bulk lattice, on 80 k-points in PBEsol and as dense a mesh in the others. Each slab's energy includes a small correction for the truncation of its Ewald sum. The runs have no spin. There is no spin–orbit, zero-point or thermal term. No reconstruction was tried, though some real faces and edges have one.", "definitions": "A vicinal face is a regular staircase of terraces and steps, each one layer high. The step's energy is the face's energy less that of its terraces, for each period or length of step, so it includes the steps' interaction at this spacing. The terraces' part is read from a straight line through the energies of relaxed flat slabs of 3 to 11 layers, whose single points have 1369 k-points, at as many Ti atoms for the area projected on the terrace. That fit, and the mean that gives the terrace's work function, weight the thicker slabs more. The edge can end at different rows of atoms, and 2 such endings are given, from the lowest in PBEsol up. Each is the one that lacks fewest neighbours for its composition, of those in which each of the layer's planes ends in a whole row. Compositions that are off by 1.5 atoms or more in each period weren't tried, nor edges with a singly bonded atom. No edge with partly filled rows or swapped atoms was tried. An edge with more or less N has an energy that depends on the chemical potentials. It's given midway between the limits that the pure elements set at 0 K (with N as N₂ gas), and at each limit, though other compounds may narrow that range. This terrace's planes have each element in turn, and a layer is one of each. Its surface energy is given at the midway potentials too, where its other ending may be the lower. The dipole is the fall in the work function from the flat terrace's, times the face's area for each period of step and the vacuum's permittivity, and is positive with its positive end outward. Each slab was cut from the bulk crystal with a centre of inversion, so that its two faces are alike, and no atom is held. Lengths are in Å, and atoms are listed from the outermost in. Neighbours are those within 2.53 Å as cut. An atom's move and the mean change in its distances to them are from the slab as cut. Its d centre is the mean energy of its filled d states, relative to the Fermi level.", "known_errors": "This method missed our check against 13 measured step energies, some of which are free energies at high temperature. r²SCAN+rVV10's median error was 17% (PBEsol 11%, LDA 14%, RPBE 41%), within our mark of 20%, but only 61% of clearly different pairs came in the right order, where we asked for 80%. Its eight values on Cu, Ag, Pt and Pb were all within 20%, and two on TiN(100) within 31%. On Nb(110) it was five times the measured value, whose surface probably held oxygen. Its dipoles were 28% under the measured one on Cu(111), and 76% under on Pt(111). In PBEsol tests, steps' energies on Cu(111), Cu(100), Ru(0001), Mo(110) and Ir(111) stayed within ±1.5% in slabs 16 to 24 Å thick. Al's were up to 17% higher at 18 Å than at 24 Å with a denser k-mesh and wider smearing, and their dipoles were up to 3.5 times as large, or of the other sign. From 24 to 36 Å, four of Al's then stayed within ±3%, though their dipoles still moved by 10 to 28%. One on Ir(110) varied by ±9% from 18 to 30 Å, one on Pb(100) by ±10% from 18 to 24 Å, and one on Pb(111) by ±13% from 18 to 36 Å. On wide terraces of Cu and Ag, a k-mesh 1.7 times as dense each way moved them by 1 to 3%. Relaxing in each method moved those on Cu, Ru, Mo and TiN(100) by at most 0.5%. None of 13 steps found a lower structure when shaken in a cell twice as long.", "endings": [{"ending": "the first, in which the atom with fewest neighbours is Ti, with 3, and each period has 1 more N atom than the crystal and its terraces would have", "step_energy_meV_per_period": {"r²SCAN+rVV10": -1103, "PBEsol": -945, "RPBE": -992, "LDA": -993}, "step_energy_meV_per_ang": {"r²SCAN+rVV10": -212.7, "PBEsol": -183.2, "RPBE": -189.3, "LDA": -194.0}, "step_energy_at_the_Ti-rich_limit_meV_per_period": {"r²SCAN+rVV10": 943, "PBEsol": 998, "RPBE": 542, "LDA": 1185}, "step_energy_at_the_N-rich_limit_meV_per_period": {"r²SCAN+rVV10": -3148, "PBEsol": -2888, "RPBE": -2527, "LDA": -3171}, "changes_in_PBEsol's_energy_per_period_in_numerical_checks": {"a slab about 13 Å thick in place of 18": "+4 meV (0%)", "a k-mesh about 1.25 times as coarse each way": "+1 meV (0%)", "the two flat slabs of the nearest thicknesses in place of the line through all": "+6 meV (1%)"}, "trial_with_spin": "In r²SCAN+rVV10, on the relaxation's k-mesh and begun with 1 μB on each transition-metal atom, the thinner slab kept up to 0.56 μB on an atom, and changed in energy by -75 meV for each period of step, with its terrace and all that lies beneath.", "vicinal_face's_surface_energy_J_per_m2": {"r²SCAN+rVV10": 3.801, "PBEsol": 3.427, "RPBE": 2.711, "LDA": 3.757}, "vicinal_face's_work_function_eV": {"r²SCAN+rVV10": 4.12, "PBEsol": 4.0, "RPBE": 3.83, "LDA": 4.18}, "step_dipole_debye_per_period": {"LDA": 0.817}, "change_in_PBEsol's_dipole_on_the_thinner_slab": "+0.006 debye (1%)", "in_PBEsol": {"missing_neighbours_per_period_beyond_the_terraces'": 0.0, "fall_in_the_step's_energy_by_relaxation_meV_per_period": 606, "slab": {"face": "(243)", "atoms": {"Ti": 46, "N": 42}, "thickness_in_the_terrace's_layers": 6.7, "cell_ang": [[5.157, 0.0, 0.0], [-1.719, 9.258, 0.0], [0.0, 0.0, 29.6]], "upper_face's_atoms_that_lack_neighbours": ["Ti at 1.25 4.67 23.40; 3 neighbours; moved by -0.04 +0.12 -0.20; bonds -7.1%; d centre -2.98 eV", "Ti at 3.81 3.16 23.07; 3 neighbours; moved by -0.06 +0.05 -0.14; bonds -4.8%; d centre -2.63 eV", "N at 0.50 6.31 22.78; 4 neighbours; moved by +0.07 +0.01 -0.04; bonds -4.0%", "Ti at 1.27 1.70 22.72; 3 neighbours; moved by -0.02 +0.03 -0.10; bonds -3.8%; d centre -2.49 eV", "N at 2.97 4.87 22.48; 5 neighbours; moved by -0.03 +0.00 +0.06; bonds -2.1%", "Ti at 3.89 0.27 22.32; 3 neighbours; moved by +0.02 +0.03 -0.11; bonds -4.2%; d centre -2.58 eV", "Ti at -0.34 7.94 21.98; 4 neighbours; moved by +0.09 -0.12 -0.06; bonds -2.4%; d centre -2.94 eV", "Ti at 2.13 6.54 21.57; 5 neighbours; moved by -0.01 -0.08 -0.07; bonds -1.4%; d centre -3.31 eV"]}}}, {"ending": "the second, in which the atom with fewest neighbours is Ti, with 2, and each period has no excess of either element", "step_energy_meV_per_period": {"r²SCAN+rVV10": 696, "PBEsol": 679, "RPBE": 458, "LDA": 769}, "step_energy_meV_per_ang": {"r²SCAN+rVV10": 134.1, "PBEsol": 131.7, "RPBE": 87.3, "LDA": 150.1}, "changes_in_PBEsol's_energy_per_period_in_numerical_checks": {"a slab about 13 Å thick in place of 18": "+25 meV (4%)", "a k-mesh about 1.25 times as coarse each way": "+1 meV (0%)", "the two flat slabs of the nearest thicknesses in place of the line through all": "+19 meV (3%)"}, "trial_with_spin": "In r²SCAN+rVV10, on the relaxation's k-mesh and begun with 1 μB on each transition-metal atom, the thinner slab kept up to 0.64 μB on an atom, and changed in energy by -201 meV for each period of step, with its terrace and all that lies beneath.", "vicinal_face's_surface_energy_J_per_m2": {"r²SCAN+rVV10": 4.398, "PBEsol": 3.973, "RPBE": 3.182, "LDA": 4.356}, "vicinal_face's_work_function_eV": {"r²SCAN+rVV10": 4.0, "PBEsol": 3.9, "RPBE": 3.72, "LDA": 4.06}, "step_dipole_debye_per_period": {"LDA": 0.964}, "change_in_PBEsol's_dipole_on_the_thinner_slab": "-0.001 debye (0%)", "in_PBEsol": {"missing_neighbours_per_period_beyond_the_terraces'": 2.0, "fall_in_the_step's_energy_by_relaxation_meV_per_period": 376, "slab": {"face": "(243)", "atoms": {"Ti": 47, "N": 41}, "thickness_in_the_terrace's_layers": 6.8, "cell_ang": [[5.157, 0.0, 0.0], [-1.719, 9.258, 0.0], [0.0, 0.0, 30.0]], "upper_face's_atoms_that_lack_neighbours": ["Ti at 2.65 5.29 23.80; 2 neighbours; moved by +0.07 +0.02 -0.19; bonds -7.2%; d centre -2.16 eV", "Ti at -0.05 3.88 23.46; 3 neighbours; moved by -0.05 +0.05 -0.15; bonds -4.3%; d centre -2.56 eV", "Ti at 2.57 2.44 23.13; 3 neighbours; moved by -0.01 +0.05 -0.08; bonds -3.2%; d centre -2.42 eV", "N at -0.86 5.64 22.87; 5 neighbours; moved by -0.01 +0.05 +0.05; bonds -2.1%", "Ti at 0.00 0.97 22.74; 3 neighbours; moved by +0.00 +0.01 -0.08; bonds -3.7%; d centre -2.47 eV", "Ti at 0.89 8.79 22.34; 3 neighbours; moved by +0.03 +0.01 -0.09; bonds -4.0%; d centre -2.57 eV", "Ti at 3.46 7.27 21.91; 4 neighbours; moved by +0.03 -0.07 -0.12; bonds -2.6%; d centre -2.91 eV", "Ti at 0.78 5.85 21.60; 5 neighbours; moved by -0.08 -0.05 -0.04; bonds -0.5%; d centre -3.19 eV"]}}}], "terrace's_surface_energy_J_per_m2": {"r²SCAN+rVV10": 4.318, "PBEsol": 3.881, "RPBE": 3.144, "LDA": 4.244}, "terrace's_work_function_eV": {"r²SCAN+rVV10": 4.88, "PBEsol": 4.7, "RPBE": 4.51, "LDA": 4.83}, "crystal's_formation_energy_eV_per_formula_unit": {"r²SCAN+rVV10": -4.09, "PBEsol": -3.89, "RPBE": -3.07, "LDA": -4.36}, "bulk_lattices_ang": {"r²SCAN+rVV10": {"a": 4.235}, "PBEsol": {"a": 4.211}, "RPBE": {"a": 4.28}, "LDA": {"a": 4.181}}, "doubts": ["Some of these results are doubtful; see the notes after them."], "notes_on_the_results": {"doubts": ["Of the first ending: In r²SCAN+rVV10, spin lowers the thinner slab by 75 meV for each period of step, so that method's values, which are without spin, aren't of its lowest state. The other methods weren't tried with spin.", "Of the second ending: In r²SCAN+rVV10, spin lowers the thinner slab by 201 meV for each period of step, so that method's values, which are without spin, aren't of its lowest state. The other methods weren't tried with spin.", "The energy is negative in r²SCAN+rVV10, PBEsol, RPBE and LDA, by which the unreconstructed terrace may be unstable against forming steps."]}, "run_times": ["r²SCAN+rVV10 fit of a bulk lattice, in VASP, 2 runs (2 atoms): 189 to 1,588 s each on 16 vCPUs (AMD EPYC).", "PBEsol fit of a bulk lattice, in VASP, 2 runs (2 atoms): 48 to 453 s each on 16 vCPUs (AMD EPYC).", "RPBE fit of a bulk lattice, in VASP, 2 runs (2 atoms): 60 to 341 s each on 16 vCPUs (AMD EPYC).", "LDA fit of a bulk lattice, in VASP, 2 runs (2 atoms): 68 to 409 s each on 16 vCPUs (AMD EPYC).", "PBEsol relaxation of a slab, in VASP, 4 runs (64 to 88 atoms): 862 to 2,886 s each on 32 vCPUs (AMD EPYC, Intel Xeon).", "r²SCAN+rVV10 single point of a slab, in VASP, 6 runs (64 to 88 atoms): 643 to 16,854 s each on 32 vCPUs (AMD EPYC, Intel Xeon).", "PBEsol relaxation of a slab, in VASP, 9 runs (7 to 23 atoms): 96 to 1,592 s each on 16 vCPUs (AMD EPYC).", "r²SCAN+rVV10 single point of a slab, in VASP, 10 runs (7 to 23 atoms): 206 to 3,051 s each on 16 vCPUs (AMD EPYC, Intel Xeon).", "r²SCAN+rVV10 fit of a bond length, in VASP (2 atoms): 509 s on 16 vCPUs (AMD EPYC).", "PBEsol single point of a slab, in VASP, 6 runs (64 to 88 atoms): 3,918 to 12,765 s each on 32 vCPUs (AMD EPYC).", "PBEsol single point of a slab, in VASP, 11 runs (7 to 23 atoms): 97 to 1,315 s each on 16 vCPUs (AMD EPYC, Intel Xeon).", "PBEsol fit of a bond length, in VASP (2 atoms): 61 s on 16 vCPUs (AMD EPYC).", "RPBE single point of a slab, in VASP, 2 runs (88 atoms): 6,867 to 11,632 s each on 32 vCPUs (AMD EPYC, Intel Xeon).", "RPBE single point of a slab, in VASP, 11 runs (7 to 23 atoms): 135 to 1,173 s each on 16 vCPUs (AMD EPYC).", "RPBE fit of a bond length, in VASP (2 atoms): 78 s on 16 vCPUs (AMD EPYC).", "LDA single point of a slab, in VASP, 2 runs (88 atoms): 9,359 to 12,090 s each on 32 vCPUs (AMD EPYC, Intel Xeon).", "LDA single point of a slab, in VASP, 12 runs (7 to 23 atoms): 108 to 1,731 s each on 16 vCPUs (AMD EPYC, Intel Xeon).", "LDA fit of a bond length, in VASP (2 atoms): 56 s on 16 vCPUs (AMD EPYC)."]}